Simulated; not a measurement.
{"formula": "BaMg3Ag", "space_group": "P6_3/mmc", "property": "orbital make-up of the electronic states", "method": {"name": "r²SCAN, with Löwdin's projections of the states", "program": "our DFT code", "known_error": "In our tests on 61 crystals, our DFT code and VASP agreed within 0.05 eV on a centre and 1 point on a share nine times in ten, but another choice of orbitals often changes a share by 10 to 60% of itself, and typically moves a centre by 0.1 eV, or by 0.3 for an early metal's d and 0.7 for a metal's p."}, "notes": ["Our DFT code projects the states on free atoms' orbitals, made orthogonal by Löwdin's method, and our own script averages over energy, so counts and shares are approximate.", "A shell's centre is the mean energy of the middle 80% of its filled states, over all its element's atoms, and its marks are the means around their 10% and 90% points. Its count includes its share of the bonds, so a formally empty shell has one too.", "Energies are from the Fermi level, and states are counted down to −12 eV, or −17 for Ba 5p. A shell may have gaps between its marks, so its centre is a mean and needn't be a level. Weight in a distant band can pull a mark far out, and the centre too.", "Densities of states are of both spins, and are converged to about 5%, except beside narrow peaks and in dips. Those at the Fermi level are averaged over about 0.1 eV, so beside a steep edge they take in its tail.", "The empty d shell of Ba is projected on for the shares, and not for the counts.", "The d shell of Ba is wide enough to take in part of the neighbours' states, so its weight at the Fermi level can be too high.", "These states are calculated without spin–orbit coupling, which would split Ba 5p."], "caution": "Some of these results are doubtful; see the notes after them.", "structure": {"cell": {"a": 7.27, "c": 6.185}, "sites": [["Ba", "2c", "1/3", "2/3", 0.25], ["Mg", "6h", 0.8181, 0.6362, 0.25], ["Ag", "2a", 0, 0, 0]], "relaxed_in": "r²SCAN", "starting_structure": "a calculated one from the Alexandria database"}, "values": {"filled_shells": {"Ba 5p": {"electrons_per_atom": 6.0, "centre_eV": -13.87, "lower_mark_eV": -13.9, "upper_mark_eV": -13.8}, "Ag 4d": {"electrons_per_atom": 9.9, "centre_eV": -5.29, "lower_mark_eV": -5.8, "upper_mark_eV": -4.9}}, "states_at_the_fermi_level_per_eV_per_atom": 0.8, "mean_states_per_eV_per_atom_in_ranges_from_the_fermi_level": {"−1.5 to 0 eV": 0.5, "−0.3 to 0 eV": 0.77, "0 to 0.3 eV": 0.67, "0 to 1.5 eV": 0.46}, "shares_at_the_fermi_level_percent": {"Ba 5d": 51, "Ag 4d": 1, "the rest": 48}, "states_at_the_fermi_level_per_eV_per_atom_of_its_element": {"Ba 5d": 2.04, "Ag 4d": 0.032}}, "ground_state": {"method": "r²SCAN", "program": "our DFT code", "energy_above_hull_meV_per_atom": 105, "magnetic_order": "none"}, "notes_on_the_results": {"notes": ["Within 1.5 eV of the Fermi level the density of states, per eV and atom and averaged over about 0.1 eV, is highest (0.87) at −0.05 eV. It stays above half of that from −0.78 to +0.42 eV. Within 1.5 eV of the Fermi level it is lowest (0.24) at +0.75 eV.", "The rest of the states lies in shells that aren't named, such as most elements' outer s, or in no orbital, as between the atoms. At the Fermi level it is so large that the named shells are a poor description. Most metals' empty p shells aren't projected on, so their neighbours' counts and shares take in part of that weight."]}, "run_times": {"this_property": ["Our DFT code, r²SCAN single point with density of states, 2 runs (10 atoms, 6×6×6 k-mesh, 11×11×11 k-mesh for the density of states): 14 to 28 s each on 16 vCPUs.", "Of these, the runs added for the analysis of the shells (methods run: r²SCAN) used 3.7 vCPU-minutes.", "Of these, the runs added for the analysis of the Fermi level (methods run: r²SCAN) used 7.5 vCPU-minutes.", "A calculation may also rest on runs that weren't added for it."]}}